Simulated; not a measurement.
{"formula": "MnVF5", "space_group": "Immm", "property": "band gap and magnetic moments under pressure", "method": {"name": "r²SCAN+U (U = 1.7 eV on Mn and 1 eV on V), from cells of slightly less and more volume with the shape and atoms relaxed, at 0 K", "program": "dft", "known_error": "In our tests of r²SCAN on nine mostly stiff crystals without moments, the gap's dE/d ln V was on average 1.0 eV from the measured one and its dE/dP 7 meV per GPa, though a soft crystal's error per GPa can be many times that, and those tests say nothing of a magnet's slopes."}, "notes": ["The remaining notes are on the crystal's structure and ground state.", "In our tests on five chlorides and bromides, the gap in r²SCAN with a U was up to 1.5 eV too narrow. We have tested no fluoride, whose gap may be several eV too narrow.", "r²SCAN+U can choose the wrong magnetic order, or give one to a crystal that really has none."], "caution": "Some of these results are doubtful; see the notes after them.", "structure": {"cell": {"a": 3.835, "b": 6.387, "c": 7.829}, "sites": [["Mn", "2a", 0, 0, 0], ["V", "2c", 0.5, 0.5, 0], ["F", "2d", 0.5, 0, 0.5], ["F", "4h", 0, 0.3038, 0.5], ["F", "4i", 0, 0, 0.2553]], "relaxed_in": "r²SCAN+U (U = 1.7 eV on Mn and 1 eV on V)", "starting_structure": "a calculated one from the Alexandria database"}, "values": {"gap_slope_with_pressure_meV_per_GPa": -5.1, "gap_slope_with_log_volume_eV": 0.47, "least_direct_gap_slope_with_log_volume_eV": 0.39, "log_moment_slope_with_log_volume": 0.03, "hydrostatic_bulk_modulus_GPa": 90.6}, "ground_state": {"method": "r²SCAN+U", "program": "dft", "energy_above_hull_meV_per_atom": 38, "band_gap_eV": 1.75, "magnetic_order": "antiferromagnetic"}, "notes_on_the_results": {"notes": ["With 2% less and more volume (steps of 0.02 in ln V), and the shape and atoms relaxed, in the same magnetic order, the pressure changes by +1.89 and −1.73 GPa, which is a bulk modulus of 90.6 GPa. Each 1% of volume changes a by 0.15%, b by 0.61% and c by 0.25%.", "The r²SCAN+U gap changes by −9 meV when squeezed and by +10 meV when stretched, so dE/d ln V is 0.47 eV and dE/dP is −5.1 meV per GPa.", "The least direct gap changes by −7 meV when squeezed and by +9 meV when stretched, so its dE/d ln V is 0.39 eV and its dE/dP is −4.3 meV per GPa.", "The integral of the spin density's size, which is 0.99 μB per atom, changes by −0.06% when squeezed and by +0.07% when stretched, so d ln m/d ln V is 0.03.", "Its elastic constants didn't settle whether the structure is mechanically stable, and these results are for it with its symmetry kept.", "A slope of under 1 eV in the volume is within the method's error, so even its sign is unsure.", "The remaining notes are on the crystal's structure and ground state.", "Another structure of this formula, one built by analogy in space group C2/c, lies 32 meV per atom below the crystal."]}, "run_times": {"this_property": ["r²SCAN+U relaxation in a fixed cell, 7 runs (14 atoms, 243 k-points, spin-polarised): from 23 s (1 step) to 80 s (4 steps) on 16 vCPUs, summing to 5.3 min.", "r²SCAN+U single point with band energies, 3 runs (14 atoms, 243 k-points, spin-polarised): from 21 s (bands at 50 k-points) to 38 s (bands at 44 k-points) on 16 vCPUs (Intel Xeon), summing to 83 s.", "Together these used 1.8 vCPU-hours."]}}